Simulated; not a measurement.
{"formula": "NaLiY2S4", "space_group": "Imma", "property": "relaxed structure and formation energy", "method": {"name": "r²SCAN", "program": "dft", "known_error": "On compounds other than oxides and halides in our tests, it missed measured formation enthalpies by 0.06 eV per atom and volumes by 1.6% on average. Its competing phases and elements may have used any of our builds. Put on one zero, their energies agreed within 0.13 meV per atom in nine of ten, but about one magnetic run in fifty ended in another state."}, "notes": ["A learned potential took the relaxation's first steps, and DFT finished it. No distortion of lower symmetry was looked for, except any that an order of spins or orbitals brings, so the crystal may be unstable against one.", "The hull is built from a list of measured and predicted phases of these elements, in the same method. Most of those were relaxed by a learned potential and then loosely by DFT, which in a few left the potential's cell as it was.", "In our tests the cohesive energies of 22 transition metals missed by 0.4 eV per atom on average, and a compound carries its elements' errors in proportion.", "A label such as Y1 counts that element's sites, in the structure's order.", "Our list of phases has no other structure of this formula, so none was compared.", "The gap in r²SCAN is typically 20 to 30% too narrow, by our tests."], "values": {"formation_energy_eV_per_atom": -2.125, "energy_above_hull_meV_per_atom": 10, "cohesive_energy_eV_per_atom": 4.96, "band_gap_eV": 2.45, "gap_is_direct": true, "least_direct_gap_eV": 2.45, "density_g_per_cm3": 3.22, "volume_Å3_per_atom": 21.65, "magnetic_order": "none", "dimensions_of_bonding": 3, "is_polar": false, "nearest_neighbours_Å": {"Y–S": 2.73, "Li–S": 2.82, "Na–S": 2.84}, "neighbours": {"Na": "6 S (2 at 2.84 and 4 at 2.85 Å) [NaS₆ octahedron]", "Li": "6 S (4 at 2.82 and 2 at 2.83 Å) [LiS₆ octahedron]", "Y1": "6 S (2 at 2.75 and 4 at 2.76 Å) [YS₆ octahedron]", "Y2": "6 S at 2.73 Å [YS₆ octahedron]", "S1": "3 Y (2 at 2.73 and 1 at 2.75 Å), 1 Li at 2.83 Å and 2 Na at 2.85 Å", "S2": "3 Y (1 at 2.73 and 2 at 2.76 Å), 2 Li at 2.82 Å and 1 Na at 2.84 Å"}, "shortest_distances_of_other_pairs_Å": {"Na–Na": 3.92, "Li–Y": 3.92, "Y–Y": 3.92, "Na–Li": 3.94, "Na–Y": 3.94, "Li–Li": 3.96}, "lowest_mixture_of_other_formulas": [{"formula": "LiYS2", "space_group": "R-3m", "share_of_atoms": 0.5, "formation_energy_eV_per_atom": -2.123, "structure_is_from": "the Materials Project"}, {"formula": "NaYS2", "space_group": "R-3m", "share_of_atoms": 0.5, "formation_energy_eV_per_atom": -2.146, "structure_is_from": "the Materials Project"}], "energy_above_that_mixture_meV_per_atom": 10}, "structure": {"cell": {"a": 7.849, "b": 7.913, "c": 11.154}, "sites": [["Na", "4c", 0.25, 0.25, 0.25], ["Li", "4a", 0, 0, 0], ["Y", "4b", 0, 0, 0.5], ["Y", "4d", 0.25, 0.25, 0.75], ["S", "8h", 0, 0.0106, 0.7466], ["S", "8i", 0.2447, 0.25, 0.505]], "relaxed_in": "r²SCAN", "before_relaxation": {"source": "a calculated one from the Alexandria database", "space_group": "Imma", "cell": {"a": 7.873, "b": 7.944, "c": 11.19}, "sites": [["Na", "4c", 0.25, 0.25, 0.25], ["Li", "4a", 0, 0, 0], ["Y", "4b", 0, 0, 0.5], ["Y", "4d", 0.25, 0.25, 0.75], ["S", "8h", 0, 0.0109, 0.7468], ["S", "8i", 0.2451, 0.25, 0.5051]]}}, "notes_on_the_results": {"notes": ["Through its 6 S, Na shares edges with 2 Na, 4 Li and 6 Y, and corners with 6 Y. Through its 6 S, Li shares edges with 4 Na, 2 Li and 6 Y, and corners with 6 Y. Through its 6 S, Y1 shares edges with 4 Na, 2 Li and 6 Y, and corners with 6 Li. Through its 6 S, Y2 shares edges with 2 Na, 4 Li and 6 Y, and corners with 6 Na.", "The formation energy is relative to bcc Na, bcc Li, hcp Y (ferromagnetic in r²SCAN, unlike the real metal; the moments lower that metal by about 40 meV per Y atom) and orthorhombic S₈.", "No moments survive from a start with parallel spins.", "The band gap is direct, at Γ."]}, "run_times": {"relaxation_and_ground_state": ["The learned potential PET-MAD, first guess at the structure, which DFT may not use (16 atoms): 9 s on 4 vCPUs (Intel Xeon).", "r²SCAN single point (16 atoms, 3×3×3 k-mesh, spin-polarised): 23 s on 4 vCPUs (Intel Xeon).", "r²SCAN relaxation (16 atoms, 3×3×3 k-mesh, 4 steps): 24 s on 4 vCPUs (Intel Xeon).", "r²SCAN relaxation (16 atoms, 5×5×5 k-mesh, 2 steps): 13 s on 16 vCPUs (Intel Xeon).", "r²SCAN single point with band energies (16 atoms, 3×3×3 k-mesh, bands at 45 k-points): 16 s on 16 vCPUs (Intel Xeon).", "r²SCAN single point with band energies (16 atoms, 3×3×3 k-mesh, bands at 4 k-points): 9 s on 4 vCPUs (Intel Xeon).", "Together these used 12 vCPU-minutes."]}}